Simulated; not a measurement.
{"material": "amorphous Al₆₅La₂₅Sr₁₀ oxide", "nominal_atomic_percent": {"Al": 26.53, "La": 10.2, "O": 59.18, "Sr": 4.08}, "how_its_cells_were_made": "The learned potential PET-MAD-S 1.6 cooled 6 melts of about 98 atoms (starting temperature 3500 to 4100 K) at 78 to 89 K/ps, with its pressure corrected to DFT's, to 45% of their starting temperature, and then to 300 K in a few ps. VASP, in r²SCAN+rVV10 without spin, then relaxed each glass's atoms and volume at 0 K. Springs kept the hot anions from pairing. So fast a quench leaves more disorder than a real glass has, and the composition may really crystallise or unmix.", "cell": "Number 6 of 6. One cell's values scatter about the glass's.", "atoms_in_the_cell": {"Al": 26, "La": 10, "O": 58, "Sr": 4}, "structure": {"method": "A learned potential's quench, last relaxed in r²SCAN+rVV10 by our DFT code.", "cubic_cell_side_angstrom": 10.965, "positions_angstrom": {"Al": [[3.2, 6.3, 4.1], [5.93, 1.58, 0.26], [9.66, 4.42, 9.69], [9.52, 5.47, 4.7], [0.07, 10.36, 1.42], [3.07, 6.05, 1.37], [4.19, 5.78, 9.81], [3.1, 7.98, 7.74], [7.39, 3.34, 4.04], [4.99, 3.22, 8.72], [0.64, 7.46, 3.0], [1.21, 1.49, 2.46], [9.13, 0.76, 3.91], [0.08, 2.58, 5.03], [0.97, 8.86, 5.79], [8.2, 10.55, 10.46], [5.22, 2.41, 6.01], [9.92, 6.15, 7.83], [2.54, 9.57, 3.58], [3.5, 0.13, 1.51], [6.73, 6.54, 3.61], [5.35, 7.01, 6.09], [10.27, 9.32, 8.53], [0.62, 4.71, 2.95], [7.37, 4.57, 6.95], [2.03, 10.41, 9.5]], "La": [[6.56, 5.05, 0.78], [4.07, 3.31, 3.19], [9.48, 2.21, 1.01], [5.41, 10.42, 8.36], [2.4, 1.1, 6.46], [1.9, 2.62, 10.42], [2.16, 4.83, 6.75], [1.08, 7.21, 10.6], [5.19, 8.71, 0.96], [8.73, 8.66, 5.82]], "O": [[10.44, 6.14, 3.23], [1.52, 0.94, 8.73], [6.83, 7.23, 1.98], [9.13, 10.54, 8.98], [4.82, 8.04, 7.39], [8.29, 6.79, 4.38], [4.16, 5.77, 2.69], [10.44, 3.97, 4.2], [5.27, 0.23, 1.12], [0.77, 2.93, 6.61], [3.26, 4.89, 0.09], [4.82, 0.78, 6.52], [7.62, 1.24, 10.79], [3.04, 9.67, 8.26], [0.68, 3.25, 1.89], [8.75, 4.58, 0.19], [6.7, 6.16, 6.78], [1.75, 10.57, 2.36], [2.23, 10.0, 5.24], [8.17, 4.17, 5.43], [5.67, 3.01, 1.25], [6.97, 9.58, 6.87], [1.8, 7.58, 6.65], [8.64, 4.87, 8.23], [3.66, 3.06, 5.6], [8.21, 10.22, 4.07], [3.09, 10.51, 10.86], [5.77, 7.71, 4.54], [9.42, 7.76, 8.34], [10.27, 6.07, 6.18], [6.66, 4.78, 3.28], [2.96, 6.56, 8.81], [6.0, 2.33, 4.47], [5.39, 6.88, 10.52], [6.8, 9.48, 10.2], [2.36, 7.78, 3.58], [1.36, 6.0, 1.78], [5.19, 1.72, 9.59], [5.54, 4.69, 9.42], [10.93, 8.51, 4.37], [9.31, 10.21, 0.79], [10.48, 2.91, 9.8], [3.98, 6.02, 5.63], [9.81, 1.37, 5.4], [0.21, 8.52, 1.6], [3.1, 7.63, 0.64], [2.95, 1.81, 1.78], [6.14, 3.27, 7.25], [4.1, 9.98, 2.92], [0.66, 9.27, 9.65], [3.27, 3.44, 8.39], [2.02, 4.97, 4.13], [8.33, 2.17, 3.14], [10.8, 9.68, 6.89], [1.48, 1.87, 4.19], [10.45, 0.6, 2.75], [0.6, 0.93, 0.58], [10.93, 5.57, 9.16]], "Sr": [[10.09, 1.49, 7.87], [5.84, 10.36, 4.64], [8.86, 8.44, 2.42], [6.98, 7.42, 8.82]]}}, "density": {"method": "The volume that VASP's r²SCAN+rVV10 gave after the learned potential's quench.", "known_error": "It was 4% from the measured density (root mean square) in 45 oxide glasses and dense films.", "g_per_cm3": 4.24}, "thermal_conductivity": {"method": "Calculated by the harmonic theory of Allen and Feldman, in r²SCAN+rVV10 without spin, by our plane-wave PAW DFT code. That relaxed the cell's atoms again at its volume, to 0.003 eV/Å, and found its force constants by perturbation theory, at 500 eV and Γ. They were interpolated to 4×4×4 wavevectors, with the long-ranged forces of the Born charges. A mode's diffusivity sums its couplings to the others by the heat flux, and we gave that sum's delta function a Gaussian's standard deviation of 1.2 meV, which is four spacings of the lower half of the modes. The modes have Bose–Einstein statistics, and the structure is frozen at every temperature. Anharmonicity, the long free paths of sound waves, any electrons' heat and a film's interfaces are left out.", "known_error": "It usually reads low, and it failed its check on films. For about 55 bulk oxide glasses at room temperature, it gave a median 0.8 of the measured value, and 0.65 to 1.1 for eight in ten. About a quarter of those were measured as diffusivities, which we multiplied by our own heat capacities. For 19 oxide and nitride films the median was 0.8 too, but that range was 0.5 to 1.6, and it predicted the changes between one laboratory's films no better than assuming none. In–Zn and In–Ga–Zn oxides read 0.45 to 0.75, and no oxide of Hf or Zr could be checked. Other temperatures are nearly unchecked, and the cold values can be much lower still, as Si₃N₄'s was at 100 K.", "at_300_k_w_per_m_k": 0.859, "along_x_y_and_z_at_300_k_w_per_m_k": [0.839, 0.84, 0.899], "by_temperature_w_per_m_k": {"100 K": 0.392, "150 K": 0.569, "200 K": 0.698, "250 K": 0.792, "300 K": 0.859, "400 K": 0.945, "500 K": 0.994, "600 K": 1.02}}, "dielectric_response": {"method": "Perturbation theory in r²SCAN+rVV10 by our DFT code, on a shifted 2×2×2 mesh, with the ions' part from the harmonic modes at Γ. One soft mode can dominate that part in a cell.", "known_error": "These weren't themselves checked against measurements. In 356 oxide cells both constants were a median 2% above those of a method in VASP, whose static constant erred by about 25% against measured oxides. That one was 1.6 to 1.8 times too high for five of nine films with much La or Zr, and only 0.4 to 0.6 of the four highest measured constants, those of Nb₂O₅, SrTa₂O₆, LaLuO₃ and a bismuth borate.", "electronic_dielectric_constant": 3.19, "static_dielectric_constant": 13.1, "mean_born_charges_e": {"Al": 2.64, "La": 3.95, "O": -2.03, "Sr": 2.46}}, "run_times": ["r²SCAN+rVV10 relaxation, perturbation theory with a field and Allen–Feldman sums in our DFT code (98 atoms): 444 s on 16 vCPUs (AMD EPYC)."]}